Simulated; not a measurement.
{"material": "WTeS on HfSeS", "family": "stacked monolayers of transition-metal dichalcogenides", "design": {"first": "HfSeS", "second": "WTeS"}, "what": "The band offsets of one monolayer on another. The barrier for an electron is the second sheet's conduction edge less the first's, and for a hole the first's valence edge less the second's. Where a sheet's two faces are of different elements, the one named last faces the other sheet. A polar sheet's free structure may be given either way up. No sheet's stability was tested. Structures are Cartesian, in Å.", "method": "Each free sheet is relaxed in r²SCAN+rVV10 within its structure type, after a rough relaxation in PBEsol. Its band edges against the vacuum are HSE06's, with r²SCAN's shift by spin–orbit coupling. A slightly strained common cell, relaxed in r²SCAN+rVV10, adds the dipole that joining makes. It stands for a twisted or incommensurate stack, on which the spacing and binding depend. The sheets' mixing of states and screening of each other are left out, as are excitons, and an alloy is one ordered cell. All is in VASP, without spin polarisation.", "check_against_measurements": {"summary": "Five measured barriers for electrons, all between dichalcogenides of Mo, W or Pt, were missed by 0.07 eV on average, and the difference between two that share a sheet by 0.13 eV, against 0.29 for predicting no change. Three are differences of excitons' energies that neglect their binding, so are probably too small (Baranowski 2017, Catanzaro 2023, Zhao 2024), one is converted from a valence offset (Li 2021, with Goryca 2019's gaps), and the only one from tunnelling spectra was missed by 0.26 eV (Zhang 2025). No polar sheet, no sheet of Zr, Hf or Pd, and no gap or binding energy was checked.", "properties": {"barrier for electrons": {"bar": "missed, with only five measured junctions and four independent changes, where it asks for six of each (their error in a change was 0.13 eV, against 0.29 for predicting none)", "least_change_taken_as_resolved": "0.3 eV"}}, "failed": {"barrier for holes": "an error in a change of 1.12 eV, against a bar of 0.35 and 1.07 for predicting no change, mostly through three doubtful measurements among nine"}}, "caution": "Some of these results are doubtful; see the notes after them.", "first": {"name": "HfSeS", "formula": "HfSeS", "structure_type": "octahedra, like CdI₂", "edges_against_the_facing_vacuum_eV": {"r2SCAN": {"valence": -6.076, "conduction": -4.917}, "HSE06": {"valence": -6.325, "conduction": -4.769}, "HSE06_with_spin_orbit_shift": {"valence": -6.178, "conduction": -4.767}}, "edges_in_this_cell's_zone": ["Γ", "M"], "gap_eV": 1.411, "least_direct_gap_eV": 2.289, "vacuum_rise_from_far_to_facing_side_eV": -0.069, "before_relaxing": {"symbols": ["S", "Hf", "Se"], "cell": [[3.6465, 0.0, 0.0], [-1.82325, 3.157962, 0.0], [0.0, 0.0, 17.129279]], "positions": [[-0.0, 2.105308, 7.0], [0.0, 0.0, 8.438812], [1.82325, 1.052654, 10.129279]]}, "relaxed": {"symbols": ["S", "Hf", "Se"], "cell": [[3.689182, 0.0, 0.0], [-1.844591, 3.194925, 0.0], [0.0, 0.0, 16.992775]], "positions": [[-0.0, 2.12995, 7.0], [-0.0, 0.0, 8.385896], [1.844591, 1.064975, 9.992775]]}}, "second": {"name": "WTeS", "formula": "WTeS", "structure_type": "trigonal prisms, like MoS₂", "edges_against_the_facing_vacuum_eV": {"r2SCAN": {"valence": -5.868, "conduction": -4.512}, "HSE06": {"valence": -6.12, "conduction": -4.383}, "HSE06_with_spin_orbit_shift": {"valence": -6.078, "conduction": -4.428}}, "edges_in_this_cell's_zone": ["0.06 Å⁻¹ from Γ", "K"], "gap_eV": 1.649, "least_direct_gap_eV": 1.746, "vacuum_rise_from_far_to_facing_side_eV": 1.481, "before_relaxing": {"symbols": ["S", "W", "Te"], "cell": [[3.1702, 0.0, 0.0], [-1.5851, 2.745474, 0.0], [0.0, 0.0, 17.635568]], "positions": [[0.0, 1.830316, 7.0], [0.0, 0.0, 8.583144], [0.0, 1.830316, 10.635568]]}, "relaxed": {"symbols": ["S", "W", "Te"], "cell": [[3.349885, 0.0, 0.0], [-1.674943, 2.901086, 0.0], [0.0, 0.0, 17.371237]], "positions": [[-0.0, 1.934057, 7.0], [-0.0, 0.0, 8.476005], [-0.0, 1.934057, 10.371237]]}}, "alignment": "type II, with electrons in HfSeS and holes in WTeS, 1.31 eV apart", "barriers_from_first_into_second_eV": {"electron": 0.341, "hole": -0.102}, "stack": {"principal_strains": [[0.0149, 0.0149], [-0.0143, -0.0143]], "spacing_A": 3.344, "rigid_binding_meV_per_A2": 15.53, "rise_of_second_sheet_by_the_dipole_eV": 0.002, "before_relaxing": {"symbols": ["S", "Hf", "Se", "S", "Hf", "Se", "S", "Hf", "Se", "S", "Hf", "Se", "S", "Hf", "Se", "S", "Hf", "Se", "S", "Hf", "Se", "S", "W", "Te", "S", "W", "Te", "S", "W", "Te", "S", "W", "Te", "S", "W", "Te", "S", "W", "Te", "S", "W", "Te", "S", "W", "Te", "S", "W", "Te"], "cell": [[9.906211, 0.0, 0.0], [4.953106, 8.57903, 0.0], [0.0, 0.0, 23.766012]], "positions": [[9.906211, 5.719353, 9.992775], [8.491038, 7.353454, 8.606879], [7.783452, 5.310828, 7.0], [3.537933, 4.493777, 9.992775], [12.028971, 6.127878, 8.606879], [11.321384, 4.085252, 7.0], [7.075865, 3.268202, 9.992775], [5.660692, 4.902303, 8.606879], [4.953106, 2.859677, 7.0], [10.613798, 2.042626, 9.992775], [9.198625, 3.676727, 8.606879], [8.491038, 1.634101, 7.0], [4.245519, 0.81705, 9.992775], [2.830346, 2.451151, 8.606879], [2.12276, 0.408525, 7.0], [12.736558, 8.170504, 9.992775], [6.368279, 1.225576, 8.606879], [10.613798, 7.761979, 7.0], [6.368279, 6.944929, 9.992775], [0.0, 0.0, 8.606879], [4.245519, 6.536403, 7.0], [5.263105, 4.936127, 13.394775], [3.612071, 5.889353, 14.87078], [5.263105, 4.936127, 16.766012], [8.565176, 4.936127, 13.394775], [6.914141, 5.889353, 14.87078], [8.565176, 4.936127, 16.766012], [11.867246, 4.936127, 13.394775], [10.216211, 5.889353, 14.87078], [11.867246, 4.936127, 16.766012], [3.61207, 2.076451, 13.394775], [1.961035, 3.029677, 14.87078], [3.61207, 2.076451, 16.766012], [6.91414, 2.076451, 13.394775], [5.263106, 3.029677, 14.87078], [6.91414, 2.076451, 16.766012], [10.216211, 2.076451, 13.394775], [8.565176, 3.029677, 14.87078], [10.216211, 2.076451, 16.766012], [6.914141, 7.795804, 13.394775], [0.31, 0.17, 14.87078], [6.914141, 7.795804, 16.766012], [10.216211, 7.795804, 13.394775], [3.61207, 0.17, 14.87078], [10.216211, 7.795804, 16.766012], [13.518281, 7.795804, 13.394775], [6.914141, 0.17, 14.87078], [13.518281, 7.795804, 16.766012]]}, "relaxed": {"symbols": ["S", "Hf", "Se", "S", "Hf", "Se", "S", "Hf", "Se", "S", "Hf", "Se", "S", "Hf", "Se", "S", "Hf", "Se", "S", "Hf", "Se", "S", "W", "Te", "S", "W", "Te", "S", "W", "Te", "S", "W", "Te", "S", "W", "Te", "S", "W", "Te", "S", "W", "Te", "S", "W", "Te", "S", "W", "Te"], "cell": [[9.906211, 0.0, 0.0], [4.953106, 8.57903, 0.0], [0.0, 0.0, 23.700672]], "positions": [[9.908312, 5.720642, 9.948565], [8.492071, 7.353595, 8.588643], [7.784573, 5.311335, 7.000667], [3.537902, 4.492326, 9.948324], [12.028761, 6.12779, 8.588545], [11.321361, 4.086745, 7.000882], [7.076451, 3.272532, 9.945874], [5.661011, 4.902247, 8.588415], [4.952993, 2.859598, 7.0], [10.616321, 2.042115, 9.936479], [9.198058, 3.677824, 8.587963], [8.490728, 1.634358, 7.001519], [4.246851, 0.814974, 9.947561], [2.830857, 2.451937, 8.588017], [2.123543, 0.407822, 7.001275], [12.7327, 8.17317, 9.941943], [6.367622, 1.225207, 8.588173], [10.613319, 7.761505, 7.000476], [6.365877, 6.942485, 9.943478], [0.000344, -0.000343, 8.587464], [4.245259, 6.536655, 7.001047], [5.265177, 4.936384, 13.283658], [3.612438, 5.887099, 14.781319], [5.263056, 4.935917, 16.698199], [8.562967, 4.935543, 13.284676], [6.913873, 5.890108, 14.781091], [8.564731, 4.936491, 16.698795], [11.864686, 4.935912, 13.284439], [10.215022, 5.889426, 14.780596], [11.86677, 4.936291, 16.698683], [3.610428, 2.07854, 13.286411], [1.960649, 3.030943, 14.782738], [3.612196, 2.076683, 16.698789], [6.913972, 2.071423, 13.289022], [5.26314, 3.030073, 14.780222], [6.913462, 2.07613, 16.699144], [10.212591, 2.076346, 13.299797], [8.562342, 3.030374, 14.783598], [10.215808, 2.076782, 16.700672], [6.917433, 7.800148, 13.290969], [0.310909, 0.169451, 14.78547], [6.914708, 7.795761, 16.699646], [10.217768, 7.794596, 13.282152], [3.614362, 0.171365, 14.781653], [10.216107, 7.795468, 16.69859], [13.522287, 7.792955, 13.293257], [6.914409, 0.167893, 14.782393], [13.518078, 7.795056, 16.699881]]}}, "notes_on_the_results": {"warnings": ["One barrier is too near zero for this method to settle the type of alignment."]}, "run_times": ["r²SCAN+rVV10 relaxation of a free sheet in VASP, on 9×9 k-points (3 atoms): 1,118 s on 16 vCPUs (AMD EPYC).", "r²SCAN and HSE06 bands of a free sheet in VASP, on 12×12 k-points (3 atoms): 145 s on 16 vCPUs (Intel Xeon).", "r²SCAN bands of a free sheet with spin–orbit coupling in VASP, on 24×24 k-points (3 atoms): 318 s on 16 vCPUs (Intel Xeon).", "r²SCAN+rVV10 relaxation of a free sheet in VASP, on 10×10 k-points (3 atoms): 247 s on 16 vCPUs (Intel Xeon).", "r²SCAN and HSE06 bands of a free sheet in VASP, on 18×18 k-points (3 atoms): 421 s on 16 vCPUs (AMD EPYC).", "r²SCAN bands of a free sheet with spin–orbit coupling in VASP, on 36×36 k-points (3 atoms): 406 s on 16 vCPUs (Intel Xeon).", "r²SCAN+rVV10 search for the stack's spacing in VASP, on 3×3 k-points (48 atoms): 2,741 s on 16 vCPUs (AMD EPYC).", "r²SCAN+rVV10 relaxation of the stack in VASP, on 3×3 k-points (48 atoms): 2,075 s on 16 vCPUs (AMD EPYC).", "r²SCAN+rVV10 energy and dipole of the stack in VASP, on 3×3 k-points (48 atoms): 1,140 s on 16 vCPUs (AMD EPYC).", "r²SCAN+rVV10 energy and dipole of the stack's lower sheet in VASP, on 3×3 k-points (21 atoms): 690 s on 16 vCPUs (AMD EPYC).", "r²SCAN+rVV10 energy and dipole of the stack's upper sheet in VASP, on 3×3 k-points (27 atoms): 945 s on 16 vCPUs (AMD EPYC)."]}